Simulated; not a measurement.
{"formula": "Na4MnNp3N8", "space_group": "P-1", "property": "magnetic ground state among collinear orders", "method": {"name": "r²SCAN", "program": "dft", "known_error": "On compounds of Ce, Yb and the actinides in our tests, it told rightly whether a magnet has a net moment or is an antiferromagnet in 29 of 41, and gave moments to 30 of 43 that have no magnetic order."}, "notes": ["The moments are spins alone, and a site's is that within a sphere whose radius is about 0.4 of its atom's shortest bond.", "A label such as Np1 counts that element's sites, in the structure's order.", "The values with spin–orbit coupling rest on a further run, with no atom moved and the spins started along c. All the others leave it out. A small change in an actinide's spin doesn't show that the coupling matters little.", "One of its competing phases is an azide, and r²SCAN makes azides too stable beside N₂. So an azide can seem stable though the real one would release energy by giving off N₂.", "A partly filled 5f shell has several states in r²SCAN, and a calculation can end in one that is up to 0.1 eV per atom above the lowest, with another gap and another ranking of the magnetic orders. An order of the 5f electrons can distort a crystal far more here than it really does: in our tests it strained a cubic one by 3.5%.", "The moments on neptunium are the spins alone, without the orbital moment, which opposes the spin and is usually as large or larger. The real moments on neptunium, and their order, may be quite different, or they may vanish.", "The fillings of the 5f orbitals in these states weren't compared, so some of the difference between them may not be a coupling of the spins.", "r²SCAN puts the filled 5f levels of neptunium too high and the empty ones too low, so the real gap may be much wider than r²SCAN's.", "The ground state's two gaps alone don't show whether spin–orbit coupling has inverted the bands.", "With spin–orbit coupling a gap in r²SCAN is usually too narrow, unless the bands are inverted, so it needn't be nearer the real one than the gap without."], "caution": "Some of these results are doubtful; see the notes after them.", "structure": {"cell": {"a": 6.526, "b": 6.702, "c": 6.79, "alpha": 117.63, "beta": 116.72, "gamma": 93.06}, "sites": [["Na", "1a", 0, 0, 0], ["Na", "1b", 0, 0, 0.5], ["Na", "1d", 0.5, 0, 0], ["Na", "1f", 0.5, 0, 0.5], ["Mn", "1c", 0, 0.5, 0], ["Np", "1e", 0.5, 0.5, 0], ["Np", "1g", 0, 0.5, 0.5], ["Np", "1h", 0.5, 0.5, 0.5], ["N", "2i", 0.2126, 0.6729, 0.9447], ["N", "2i", 0.2466, 0.7117, 0.5216], ["N", "2i", 0.2679, 0.3236, 0.0437], ["N", "2i", 0.2882, 0.3038, 0.5242]], "relaxed_in": "r²SCAN", "starting_structure": "a calculated one from the Alexandria database"}, "values": {"magnetic_order": "ferrimagnetic", "kind_of_order_is_decided_in_this_method": true, "net_moment_μB_per_formula_unit": 6.0, "magnetisation_T": 0.32, "site_moments_μB": {"Mn": 3.34, "Np1": 1.69, "Np2": 1.31, "Np3": -0.92, "N1": -0.16, "N3": -0.1}, "with_spin_orbit": {"sizes_of_spin_moments_μB": {"Mn": 3.34, "Np": {"from": 0.84, "to": 1.55}, "N": {"from": 0.0, "to": 0.14}}, "net_spin_moment_μB_per_formula_unit": 5.84}, "without_it_on_the_same_k_points": {"sizes_of_spin_moments_μB": {"Mn": 3.34, "Np": {"from": 0.91, "to": 1.7}, "N": {"from": 0.01, "to": 0.16}}, "net_spin_moment_μB_per_formula_unit": 6.0}, "list_of_orders": [{"order": "parallel spins", "energy_meV_per_magnetic_atom": 0}, {"order": "spins opposed in none of the Mn–Np pairs at 3.27 Å, none of the Np–Np pairs at 3.27 Å, half of the Mn–Np pairs at 5.86 Å, none at 6.06 Å and half at 6.09 Å", "energy_meV_per_magnetic_atom": 0.2}, {"order": "spins opposed in none of the Mn–Np pairs at 3.27 Å, none of the Np–Np pairs at 3.27 Å, all of the Mn–Np pairs at 5.86 Å, none at 6.06 Å and all at 6.09 Å", "energy_meV_per_magnetic_atom": 0.3}, {"order": "spins opposed in all of the Mn–Np pairs at 3.27 Å, all of the Np–Np pairs at 3.27 Å, half of the Mn–Np pairs at 5.86 Å, all at 6.06 Å and all at 6.09 Å", "energy_meV_per_magnetic_atom": 30}]}, "ground_state": {"method": "r²SCAN", "program": "dft", "energy_above_hull_meV_per_atom": 18}, "notes_on_the_results": {"notes": ["By their coarse meshes of k-points, the list's energies can be several meV off.", "The crystal's relaxation began in space group C2/m with 16 atoms in the primitive cell, and didn't keep that symmetry.", "Spins are opposed in all of the Np2–Np3 pairs at 3.26 Å and in none of the Mn–Np2 pairs at 3.40 Å.", "This is the lowest state found from 20 collinear starts. The list's distances and energies, per Mn or Np atom, are from rougher runs with fewer k-points, on the structure relaxed from parallel spins. With the full k-points, and relaxed only where that promised a gain, the best other state whose large spins aren't parallel (spins opposed in none of the Mn–Np pairs at 3.27 Å, none of Np–Np at 3.27 Å, all of Mn–Np at 5.86 Å, none at 6.06 Å and all at 6.09 Å) lies 22 meV per Mn or Np atom higher. The list leaves out further states, from +6.1 up."]}}